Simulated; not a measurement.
{"step": "SiHN(CH3)2* → SiN(CH3)2* + H*", "face": "CoSi(100)", "about": "Part of a network of reactions for the thermal atomic layer deposition of CoSi on itself. The slab was cut from the crystal at rev-vdW-DF2's lattice (a = 4.419 Å), and is 7.5 Å thick, with its lowest 50% of atoms held and Co and Si outermost. In rev-vdW-DF2 it had the lowest surface energy, by only 1 to 3%, of 29 endings of 6 low-index faces that aren't polar, each in its smallest cell, at chemical potentials midway between those of the film's equilibria with its two neighbouring solids. In rev-vdW-DF2's tests of this slab with Cl, CO and an adatom, a finer k-mesh than the energies' moved an energy of adsorption by up to 0.008 eV (0.5%), a wider cell (where the site was the same) by 0.005 eV (0.3%), and more held layers by 0.01 eV (0.7%), where the percentages are of those energies' mean size. The clean slab has no moment in rev-vdW-DF2, but r²SCAN+rVV10 has a magnetic state that is 20 meV an atom lower, which isn't used.", "method": "Plane-wave PAW DFT in our DFT code. rev-vdW-DF2 made the structures and vibrations, from starts that learned potentials proposed, and r²SCAN+rVV10, optB88-vdW and RPBE are single points on those structures. optB88-vdW is close kin to rev-vdW-DF2, so their agreement shows little, and RPBE has no dispersion, so it binds large fragments too weakly. A star marks what is adsorbed. Each fragment is alone in its cell on a clean face, where a film that grows is crowded and rough. Energies are electronic, with no zero-point energy unless they say so. The slab is Co48Si48, with its lowest 48 atoms held, in a cell of 1.17 nm² by 25 Å, with a dipole correction. Its k-mesh is 2×2 shifted for structures and 3×3 for energies, which are extrapolated from a Gaussian smearing of 0.2 eV. Each energy had a search for lower electronic states. rev-vdW-DF2's also tested for a magnet, and the other methods have spin only where it found one. Wavenumbers are with the slab held still, so by the reduced mass the stretch of a bond to one of its atoms is too low, by up to about half where that atom is much the lighter. Reactants and products are each at their lowest found, and apart, from runs that aren't among those timed here. Atoms count as bonded within 1.22 times the sum of their covalent radii plus 0.1 Å, and hollows of different stacking aren't told apart.", "search": "The learned potential PET-MAD began 18 scans and 40 guesses with the bonds half made, and refined the lowest, which it also tried at 24 other places. Another learned potential climbed from 32 copies of the lowest tops. DFT tried 3 of the lowest paths, and a lower one may exist. Moves between sites and conformers are taken to be faster than the step. One calculator jumped between all these structures, which is the likely cause of any warning on its trajectory's energy.", "known_errors": ["Against 15 barriers of small molecules on Ru, Rh, Ir and NiAl, derived from measurements (three are those of functionals that match molecular beams, one of them RPBE), the mean absolute error was 0.41 eV (46% of the mean size) in rev-vdW-DF2, 0.50 (55%) in r²SCAN+rVV10, 0.35 (39%) in optB88-vdW and 0.16 (18%) in RPBE. On average rev-vdW-DF2 put the 7 from the gas 0.56 eV (77%) too low, the 5 splittings on the surface 0.29 eV (31%) too low and the 3 recombinations 0.28 eV (22%) too high. In rev-vdW-DF2, 29 differences between them of over 0.2 eV (0.87 on average) were 58% off, and 86% had the right sign. So rev-vdW-DF2 missed our pass mark (0.2 eV and 25%, with differences under 50% off and 85% right in sign). RPBE met it. Trends between faces are barely tested. No measured case had a halogen, a precursor or a large ligand, or was on Mo or a silicide.", "A random 162 steps were searched again on PET-MAD alone, about three times as hard and from another seed. In rev-vdW-DF2 its top was over 0.1 eV lower (about 14% of a typical barrier) in 24, and that much higher in 11. Only 10 of the lower ones were converged saddles that lead to the products, and those were at most 0.5 eV lower.", "As a test of the program alone, VASP made r²SCAN+rVV10 single points on the same structures for 1099 steps of smaller fragments without spin. Its barriers differed from our DFT code's by a mean 0.004 eV (0.6% of their mean size), and by at most 0.03."], "outcome": "The top is a saddle that was converged on DFT's forces, with a negative curvature along its mode. DFT relaxations from its two sides gave the structures before and after it. Those could stop at 0.05 eV/Å, so either may be a shelf and no true minimum.", "top_above_the_reactants_eV": {"rev-vdW-DF2": 0.36, "r²SCAN+rVV10": 0.41, "optB88-vdW": 0.38, "RPBE": 0.03, "range": "0.38 eV, 129% of their mean size (0.05 eV without RPBE)"}, "reaction_energy_eV": {"rev-vdW-DF2": 0.36, "r²SCAN+rVV10": 0.51, "optB88-vdW": 0.37, "RPBE": 0.31, "range": "0.20 eV, 52% of their mean size (0.15 eV without RPBE)", "signs": "agree"}, "rates": {"about": "By transition-state theory, at kT/h over the highest in free energy of the top and the two sides, with no tunnelling, diffusion or count of equivalent paths. Where two fragments meet, a constant is per site, and is to be multiplied by both coverages. The adsorbate's atoms vibrate harmonically on a rigid slab, with imaginary modes and those under 50 cm⁻¹ raised to that, which understates the entropy of what is loosely bound.", "°C": [200, 300, 400], "forward": {"rev-vdW-DF2_zero_point_change_to_the_top_eV": -0.07, "rev-vdW-DF2_prefactor_over_the_top_at_300_°C_per_s": "3.1e+14", "log10_rate_constant_per_s": {"rev-vdW-DF2": [9.7, 10.4, 10.9], "r²SCAN+rVV10": [8.1, 9.1, 9.8], "optB88-vdW": [9.6, 10.3, 10.9], "RPBE": [10.2, 10.9, 11.3], "range": [2.1, 1.8, 1.5], "range_without_RPBE": [1.6, 1.3, 1.1]}}, "backward": "In every method its free energy only falls, so it's at the theory's ceiling of kT/h, about 1e13 per s."}, "in_rev-vdW-DF2": {"apart": {"SiHN(CH3)2*": "N to 1 Si; Si to 2 Co and 2 Si", "SiN(CH3)2*": "N to 1 Co; Si to 2 Co and 2 Si", "H*": "H to 1 Co and 1 Si"}, "along_the_path": {"before": {"eV_against_the_top_on_the_structures_mesh": -0.11, "parting_Si10–H11_Å": 1.73, "bonded": "Si to 2 Co and 1 Si; H to 1 Co"}, "top": {"eV_against_the_top_on_the_structures_mesh": 0.0, "parting_Si10–H11_Å": 2.42, "bonded": "Si to 2 Co and 2 Si; H to 1 Co"}, "after": {"eV_against_the_top_on_the_structures_mesh": -0.03, "parting_Si10–H11_Å": 2.86, "bonded": "Si to 2 Co and 2 Si; H to 1 Co and 1 Si"}}, "at_the_top": {"bonds_to_the_slab_Å": {"Si10–Co(s)": [2.17, 2.22], "Si10–Si(s)": [2.38, 2.84], "H11–Co(s)": [1.52]}, "own_bonds_Å": {"C1–N5": 1.46, "N5–C6": 1.46, "N5–Si10": 1.7}, "bader_charge_e": 0.34, "bader_charges_e": {"C1": 0.34, "N5": -1.48, "C6": 0.35, "Si10": 1.24}, "work_function_eV": {"clean": 4.79, "with_it": 4.09}, "d_band_centre_of_the_bonded_atoms_when_clean_eV": -1.2, "largest_move_of_a_slab_atom_Å": 0.24, "wavenumbers_cm-1": "333i 44 52 70 131 165 195 201 213 265 342 392 405 711 985 1051 1075 1123 1155 1278 1396 1417 1419 1433 1441 1465 1826 2894 2901 2943 2951 2991 3023", "structure_Å": "C1 0.00 0.00 3.31; H2 0.77 0.75 3.56; H3 -0.65 0.42 2.52; H4 -0.62 -0.18 4.21; N5 0.61 -1.25 2.86; C6 1.46 -1.90 3.85; H7 0.87 -2.15 4.75; H8 1.88 -2.83 3.44; H9 2.29 -1.24 4.14; Si10 0.48 -1.79 1.26; H11 1.21 -4.09 1.46; Co(s) 0.38 -1.03 -0.82; Si(s) 2.56 -1.96 -0.66; Si(s) -1.36 -2.61 -0.01; Co(s) 1.02 -3.52 0.06"}}, "notes": ["In r²SCAN+rVV10, RPBE the top lies below the reactants or the products, so the barrier is only the rise to the higher of those."], "run_times": ["a search for a fragment's poses with the learned potential PET-MAD (107 atoms): 692 s on 16 vCPUs (AMD EPYC).", "a search for a step's saddles with the learned potential PET-MAD (107 atoms): 1,346 s on 16 vCPUs (AMD EPYC).", "rev-vdW-DF2 search for a saddle and its ends in our DFT code, with the learned potential PET-MAD choosing the steps, 2 runs (107 atoms): 496 to 737 s each on 16 vCPUs (AMD EPYC).", "rev-vdW-DF2 relaxation of a slab in our DFT code (96 atoms): 26 s on 16 vCPUs (AMD EPYC).", "rev-vdW-DF2 single point on a slab in our DFT code, with a search for lower electronic states, 3 runs (96 to 107 atoms): 18 to 613 s each on 16 vCPUs (AMD EPYC).", "r²SCAN+rVV10 single point on a slab in our DFT code, with a search for lower electronic states, 2 runs (96 to 107 atoms): 173 to 254 s each on 16 vCPUs (AMD EPYC).", "optB88-vdW single point on a slab in our DFT code, with a search for lower electronic states, 2 runs (96 to 107 atoms): 42 to 171 s each on 16 vCPUs (AMD EPYC, Intel Xeon).", "RPBE single point on a slab in our DFT code, with a search for lower electronic states, 2 runs (96 to 107 atoms): 36 to 68 s each on 16 vCPUs (AMD EPYC).", "searches for saddles and their ends with a learned potential, and not DFT (107 atoms): 37 s on one shared H100.", "rev-vdW-DF2 force constants of an adsorbate by finite differences in our DFT code, 2 runs (107 atoms): 721 to 891 s each on 16 vCPUs (AMD EPYC)."]}